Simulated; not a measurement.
{"formula": "Ag2CuAl", "space_group": "P4mm", "property": "electric field gradients and quadrupole couplings", "method": {"name": "r²SCAN", "program": "dft", "known_error": "In our tests on 74 crystals, 83 quadrupole couplings of various elements lay typically 10% from the measured ones, and within 25% four times in five, though small ones can be far off."}, "notes": ["The gradients are for atoms at rest. Vzz is the tensor's principal value of largest size. A coupling is the size of eQVzz/h, for the isotope's tabulated quadrupole moment Q (Stone, IAEA, INDC(NDS)-0833, 2021). A site's number counts its element's sites in the structure's order."], "caution": "Some of these results are doubtful; see the notes after them.", "values": {"sites": {"Ag1": {"Vzz_1e21_V_per_m2": -0.02}, "Ag2": {"Vzz_1e21_V_per_m2": 0.21, "asymmetry": 0.0}, "Cu": {"Vzz_1e21_V_per_m2": 0.46, "asymmetry": 0.0, "Vzz_axis": "along c", "isotope": "63Cu", "quadrupole_coupling_size_MHz": 2.45, "highest_NQR_line_MHz": 1.22}, "Al": {"Vzz_1e21_V_per_m2": 0.2, "asymmetry": 0.0, "isotope": "27Al", "quadrupole_coupling_size_MHz": 0.703, "highest_NQR_line_MHz": 0.211}}}, "structure": {"cell": {"a": 2.992, "c": 6.763}, "sites": [["Ag", "1a", 0, 0, 0], ["Ag", "1b", 0.5, 0.5, 0.2943], ["Cu", "1a", 0, 0, 0.5421], ["Al", "1b", 0.5, 0.5, 0.7403]], "relaxed_in": "r²SCAN", "starting_structure": "a calculated one from the Alexandria database"}, "ground_state": {"method": "r²SCAN", "program": "dft", "energy_above_hull_meV_per_atom": 69, "magnetic_order": "none"}, "notes_on_the_results": {"notes": ["At Cu, a coarser mesh of k-points changes the gradient by 5%.", "By Löwdin's projections, Cu's d orbitals hold 9.76 electrons, and dxy + dx²−y² − (dxz + dyz)/2 − dz² is −0.02, with z along the axis of Vzz. These counts move charge from anions to cations, so they compare only between sites with like neighbours, and to about 0.03 electron. A positive imbalance makes Vzz more positive, but uneven p orbitals, which aren't counted, often outweigh it.", "At Ag1, Ag2 and Al, a coarser mesh of k-points may change the gradient by up to a quarter, or by 0.04 × 10²¹ V/m² where it is small.", "At Ag1 the asymmetry comes out as 0.00. Only Vzz is given as a value, and it shows only that the gradient is near zero, since in a metal so small a one may be mostly the k-mesh's noise."]}, "run_times": {"this_property": ["r²SCAN single point with electric field gradients (4 atoms, 16,224 k-points): 23 s on 16 vCPUs (AMD EPYC).", "r²SCAN single point with electric field gradients (4 atoms, 6,272 k-points): 23 s on 4 vCPUs (AMD EPYC).", "r²SCAN single point (4 atoms, 3,388 k-points): 25 s on 4 vCPUs (AMD EPYC).", "Together these used 9.3 vCPU-minutes."]}}